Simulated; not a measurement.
{"pair": "Ne–Si", "atomic_numbers": [10, 14], "series": ["Short-range repulsion between Ne and another atom", "Short-range repulsion between Si and another atom"], "about": "The energy of two neutral atoms as they're pushed together, over that of the separate atoms in the same method. It sets how an ion scatters and slows in plasma etching, sputtering and implantation. Each value is that of the lowest electronic state found with the nuclei at rest. A real collision can be too fast to stay in that state, and can eject electrons, and in a solid the neighbours change the last few eV.", "method": "All-electron calculations in PySCF, spin-unrestricted, with scalar relativity (spin-free X2C), Gaussian nuclei, density fitting and no spin–orbit coupling. The basis is Dyall's uncontracted all-electron triple-zeta one, to which we added even-tempered diffuse functions, and d and f functions in its gaps. It has no counterpoise correction. Of the functionals, r²SCAN is the main one, and only ωB97M-V has a term for dispersion.", "search": "At each distance r²SCAN searched the spins and the numbers of filled σ, π, δ and φ orbitals, in the like double-zeta basis, with real orbitals and the symmetry C2v. It moved one electron at a time, tried the neighbouring distances' configurations and orbitals, and tried opposite spins on the two atoms. The other methods ranked up to twelve of its configurations within 2 eV of its lowest, in that basis. Its own lowest few and each of theirs were then run in the triple-zeta basis, where each method gives its lowest. They all start from r²SCAN's orbitals, so they can miss a state that it puts higher or lacks, as where Hartree–Fock would part the two spins further, or slide into another of the same symmetry. No solution's stability was tested, so one may be a saddle point, and too high. For each free atom, up to eight within 2 eV were run in every method. A d-block atom was also run from every high-spin filling of its s and d orbitals, and of their hybrids. Under about 100 eV, Hartree–Fock then made a like search of its own for the pair, and gives the lower of its two results. MP2 and CCSD(T) weren't run on that search's states.", "correlated_methods": "CCSD(T) is unrestricted MP2 in the triple-zeta basis, plus the difference between CCSD(T) and MP2 in the double-zeta one, without its highest empty orbitals. For the pair it's the lowest over the configurations that are lowest in r²SCAN, ωB97M-V or MP2. A run with an amplitude over 0.6 has broken down, and isn't counted, for the pair or for an atom. CCSD(T) also needs the same Hartree–Fock determinant in both bases. So under 100 eV it isn't given where a jump in the difference between their MP2 correlation energies suggests otherwise, as at about 0.2% of points. MP2 and CCSD(T) correlate all 24 electrons.", "formulas": "ZBL, Kr–C and Molière aren't calculations of this pair. They're the general screened Coulomb formulas that simulators of sputtering and implantation use, with the last two on Firsov's screening length, as in SDTrimSP's manual (Mutzke et al., report IPP 2019-02).", "numerical_checks": "A sample of 89 pairs was searched again, about twice as widely. Atoms with open d shells are the hardest to search, and there is one such atom in 39 of those pairs, and two in 14. Of the sample's 1845 distances, the second search was over 0.05 eV lower at 5 (at worst by 0.08 eV, for Mg–La at 2.2 Å, or 4% of its energy of 2.11 eV), and the first at 4 (at worst by 0.12 eV, for Br–Zr at 2 Å, or 7.1% of its energy of -1.67 eV). At 24 test geometries of 12 pairs, a much finer grid, exact integrals on the same density, and dropping fewer nearly dependent functions each moved r²SCAN's repulsion by at most 0.004 eV, and at most 0.7%.", "lab_check": "This sort of pair hasn't been checked against measurements, which we have only for pairs of noble gases. Pairs of noble gases missed our check against 26 curves of 14 pairs, which were fitted to the scattering of fast beams between 1954 and 1974, and mostly come from one review (Leonas, Sov. Phys. Usp. 15, 266 (1973)). At the middles of those curves, from 0.4 to 78 eV, r²SCAN's closest approach is off by a mean 5.4% (the mark was 5%, the signed mean is +3.7% and the worst 13%), CCSD(T)'s by 5.4% and the ZBL formula's by 9.7%. In its changes between pairs, of a mean 0.61 Å, r²SCAN is off by 21% (the mark was a third), with the right sign in 219 of the 222 over 0.1 Å.", "free_atoms_in_r²SCAN": {"Ne": {"spin": 0, "highest_filled_level_eV": -13.97}, "Si": {"spin": 2, "highest_filled_level_eV": -4.9}}, "energies_eV": [{"distance_Å": 0.1, "r²SCAN": 10474.8, "LDA": 10463.7, "PBE0": 10474.2, "ωB97M-V": 10477.0, "Hartree–Fock": 10484.2, "MP2": 10475.7, "CCSD(T)": 10477.5, "ZBL": 10035.1, "Kr–C": 10471.2, "Molière": 9993.8}, {"distance_Å": 0.125, "r²SCAN": 7358.1, "LDA": 7346.7, "PBE0": 7357.2, "ωB97M-V": 7359.8, "Hartree–Fock": 7368.2, "MP2": 7359.0, "CCSD(T)": 7360.6, "ZBL": 6993.0, "Kr–C": 7326.0, "Molière": 7006.0}, {"distance_Å": 0.15, "r²SCAN": 5441.7, "LDA": 5430.3, "PBE0": 5440.7, "ωB97M-V": 5443.1, "Hartree–Fock": 5451.9, "MP2": 5443.2, "CCSD(T)": 5444.5, "ZBL": 5114.4, "Kr–C": 5385.2, "Molière": 5157.4}, {"distance_Å": 0.2, "r²SCAN": 3254.3, "LDA": 3244.6, "PBE0": 3253.6, "ωB97M-V": 3255.7, "Hartree–Fock": 3263.1, "MP2": 3256.6, "CCSD(T)": 3257.4, "ZBL": 3003.2, "Kr–C": 3207.7, "Molière": 3082.9}, {"distance_Å": 0.25, "r²SCAN": 2067.2, "LDA": 2059.4, "PBE0": 2066.5, "ωB97M-V": 2068.1, "Hartree–Fock": 2073.4, "MP2": 2068.7, "CCSD(T)": 2069.2, "ZBL": 1911.8, "Kr–C": 2079.9, "Molière": 2014.7}, {"distance_Å": 0.3, "r²SCAN": 1368.4, "LDA": 1361.9, "PBE0": 1367.5, "ωB97M-V": 1368.8, "Hartree–Fock": 1372.5, "MP2": 1369.0, "CCSD(T)": 1369.4, "ZBL": 1284.1, "Kr–C": 1425.1, "Molière": 1399.9}, {"distance_Å": 0.35, "r²SCAN": 941.9, "LDA": 936.3, "PBE0": 941.1, "ωB97M-V": 942.1, "Hartree–Fock": 944.8, "MP2": 942.2, "CCSD(T)": 942.4, "ZBL": 897.0, "Kr–C": 1015.0, "Molière": 1017.3}, {"distance_Å": 0.4, "r²SCAN": 673.8, "LDA": 668.7, "PBE0": 672.9, "ωB97M-V": 673.8, "Hartree–Fock": 676.1, "MP2": 673.9, "CCSD(T)": 674.0, "ZBL": 646.0, "Kr–C": 744.1, "Molière": 764.4}, {"distance_Å": 0.45, "r²SCAN": 500.6, "LDA": 495.8, "PBE0": 499.7, "ωB97M-V": 500.4, "Hartree–Fock": 502.5, "MP2": 500.7, "CCSD(T)": 500.7, "ZBL": 476.9, "Kr–C": 557.8, "Molière": 589.3}, {"distance_Å": 0.5, "r²SCAN": 385.6, "LDA": 381.2, "PBE0": 384.7, "ωB97M-V": 385.4, "Hartree–Fock": 387.4, "MP2": 385.7, "CCSD(T)": 385.7, "ZBL": 359.3, "Kr–C": 425.9, "Molière": 463.3}, {"distance_Å": 0.6, "r²SCAN": 248.9, "LDA": 245.6, "PBE0": 248.6, "ωB97M-V": 249.1, "Hartree–Fock": 251.6, "MP2": 250.0, "CCSD(T)": 249.9, "ZBL": 214.2, "Kr–C": 259.4, "Molière": 299.0}, {"distance_Å": 0.7, "r²SCAN": 148.9, "LDA": 146.6, "PBE0": 148.6, "ωB97M-V": 149.0, "Hartree–Fock": 150.1, "MP2": 149.0, "CCSD(T)": 149.1, "ZBL": 134.3, "Kr–C": 165.3, "Molière": 200.8}, {"distance_Å": 0.8, "r²SCAN": 86.1, "LDA": 84.48, "PBE0": 85.93, "ωB97M-V": 86.31, "Hartree–Fock": 86.7, "MP2": 86.16, "CCSD(T)": 86.2, "ZBL": 87.52, "Kr–C": 109.2, "Molière": 138.5}, {"distance_Å": 0.9, "r²SCAN": 50.4, "LDA": 49.21, "PBE0": 50.37, "ωB97M-V": 50.66, "Hartree–Fock": 50.82, "MP2": 50.51, "CCSD(T)": 50.53, "ZBL": 58.72, "Kr–C": 74.27, "Molière": 97.3}, {"distance_Å": 1.0, "r²SCAN": 30.11, "LDA": 29.19, "PBE0": 30.15, "ωB97M-V": 30.39, "Hartree–Fock": 30.47, "MP2": 30.28, "CCSD(T)": 30.29, "ZBL": 40.32, "Kr–C": 51.69, "Molière": 69.32}, {"distance_Å": 1.1, "r²SCAN": 18.43, "LDA": 17.69, "PBE0": 18.5, "ωB97M-V": 18.7, "Hartree–Fock": 18.78, "MP2": 18.64, "CCSD(T)": 18.64, "ZBL": 28.23, "Kr–C": 36.67, "Molière": 49.93}, {"distance_Å": 1.2, "r²SCAN": 11.58, "LDA": 10.96, "PBE0": 11.67, "ωB97M-V": 11.83, "Hartree–Fock": 11.94, "MP2": 11.82, "CCSD(T)": 11.82, "ZBL": 20.09, "Kr–C": 26.42, "Molière": 36.27}, {"distance_Å": 1.3, "r²SCAN": 7.47, "LDA": 6.945, "PBE0": 7.567, "ωB97M-V": 7.7, "Hartree–Fock": 7.853, "MP2": 7.74, "CCSD(T)": 7.732, "ZBL": 14.5, "Kr–C": 19.28, "Molière": 26.54}, {"distance_Å": 1.4, "r²SCAN": 4.947, "LDA": 4.484, "PBE0": 5.039, "ωB97M-V": 5.149, "Hartree–Fock": 5.345, "MP2": 5.225, "CCSD(T)": 5.217, "ZBL": 10.6, "Kr–C": 14.22, "Molière": 19.54}, {"distance_Å": 1.5, "r²SCAN": 3.351, "LDA": 2.931, "PBE0": 3.432, "ωB97M-V": 3.522, "Hartree–Fock": 3.756, "MP2": 3.625, "CCSD(T)": 3.617, "ZBL": 7.835, "Kr–C": 10.57, "Molière": 14.46}, {"distance_Å": 1.6, "r²SCAN": 2.31, "LDA": 1.922, "PBE0": 2.377, "ωB97M-V": 2.45, "Hartree–Fock": 2.711, "MP2": 2.57, "CCSD(T)": 2.563, "ZBL": 5.856, "Kr–C": 7.923, "Molière": 10.74}, {"distance_Å": 1.8, "r²SCAN": 1.128, "LDA": 0.792, "PBE0": 1.168, "ωB97M-V": 1.213, "Hartree–Fock": 1.488, "MP2": 1.339, "CCSD(T)": 1.335, "ZBL": 3.368, "Kr–C": 4.525, "Molière": 6.002}, {"distance_Å": 2.0, "r²SCAN": 0.549, "LDA": 0.269, "PBE0": 0.571, "ωB97M-V": 0.594, "Hartree–Fock": 0.839, "MP2": 0.701, "CCSD(T)": 0.7, "ZBL": 2.006, "Kr–C": 2.63, "Molière": 3.396}, {"distance_Å": 2.2, "r²SCAN": 0.253, "LDA": 0.036, "PBE0": 0.269, "ωB97M-V": 0.277, "Hartree–Fock": 0.47, "MP2": 0.354, "CCSD(T)": 0.355, "ZBL": 1.231, "Kr–C": 1.548, "Molière": 1.94}, {"distance_Å": 2.4, "r²SCAN": 0.101, "LDA": -0.055, "PBE0": 0.117, "ωB97M-V": 0.117, "Hartree–Fock": 0.258, "MP2": 0.167, "CCSD(T)": 0.169, "ZBL": 0.776, "Kr–C": 0.921, "Molière": 1.118}, {"distance_Å": 2.6, "r²SCAN": 0.028, "LDA": -0.08, "PBE0": 0.044, "ωB97M-V": 0.039, "Hartree–Fock": 0.139, "MP2": 0.07, "CCSD(T)": 0.072, "ZBL": 0.5, "Kr–C": 0.552, "Molière": 0.649}, {"distance_Å": 2.8, "r²SCAN": -0.003, "LDA": -0.075, "PBE0": 0.011, "ωB97M-V": 0.004, "Hartree–Fock": 0.073, "MP2": 0.023, "CCSD(T)": 0.024, "ZBL": 0.328, "Kr–C": 0.333, "Molière": 0.379}], "closest_approach": {"about": "The turning point of a head-on collision with that energy in the centre-of-mass frame, by interpolating each method's energies.", "values": [{"energy_eV": 1, "distance_Å": {"r²SCAN": 1.834, "LDA": 1.749, "PBE0": 1.844, "ωB97M-V": 1.855, "Hartree–Fock": 1.939, "MP2": 1.891, "CCSD(T)": 1.89, "ZBL": 2.289, "Kr–C": 2.368, "Molière": 2.441}, "formulas'_errors_in_%_of_r²SCAN's_distance": {"ZBL": 24.8, "Kr–C": 29.1, "Molière": 33.1}, "of_the_methods_but_Hartree–Fock": {"spread_in_%_of_r²SCAN's_distance": 7.7, "against_ZBL": "all stop the atoms closer together"}}, {"energy_eV": 3, "distance_Å": {"r²SCAN": 1.529, "LDA": 1.495, "PBE0": 1.536, "ωB97M-V": 1.544, "Hartree–Fock": 1.568, "MP2": 1.554, "CCSD(T)": 1.554, "ZBL": 1.844, "Kr–C": 1.951, "Molière": 2.044}, "formulas'_errors_in_%_of_r²SCAN's_distance": {"ZBL": 20.5, "Kr–C": 27.6, "Molière": 33.6}, "of_the_methods_but_Hartree–Fock": {"spread_in_%_of_r²SCAN's_distance": 3.9, "against_ZBL": "all stop the atoms closer together"}}, {"energy_eV": 10, "distance_Å": {"r²SCAN": 1.233, "LDA": 1.22, "PBE0": 1.235, "ωB97M-V": 1.238, "Hartree–Fock": 1.241, "MP2": 1.239, "CCSD(T)": 1.239, "ZBL": 1.419, "Kr–C": 1.519, "Molière": 1.624}, "formulas'_errors_in_%_of_r²SCAN's_distance": {"ZBL": 15.1, "Kr–C": 23.2, "Molière": 31.8}, "of_the_methods_but_Hartree–Fock": {"spread_in_%_of_r²SCAN's_distance": 1.5, "against_ZBL": "all stop the atoms closer together"}}, {"energy_eV": 30, "distance_Å": {"r²SCAN": 1.001, "LDA": 0.995, "PBE0": 1.001, "ωB97M-V": 1.003, "Hartree–Fock": 1.003, "MP2": 1.002, "CCSD(T)": 1.002, "ZBL": 1.083, "Kr–C": 1.161, "Molière": 1.261}, "formulas'_errors_in_%_of_r²SCAN's_distance": {"ZBL": 8.2, "Kr–C": 16.0, "Molière": 26.0}, "of_the_methods_but_Hartree–Fock": {"spread_in_%_of_r²SCAN's_distance": 0.8, "against_ZBL": "all stop the atoms closer together"}}, {"energy_eV": 100, "distance_Å": {"r²SCAN": 0.773, "LDA": 0.769, "PBE0": 0.772, "ωB97M-V": 0.773, "Hartree–Fock": 0.774, "MP2": 0.773, "CCSD(T)": 0.773, "ZBL": 0.768, "Kr–C": 0.822, "Molière": 0.892}, "formulas'_errors_in_%_of_r²SCAN's_distance": {"ZBL": -0.6, "Kr–C": 6.4, "Molière": 15.5}, "of_the_methods_but_Hartree–Fock": {"spread_in_%_of_r²SCAN's_distance": 0.5, "against_ZBL": "all stop the atoms farther apart"}}, {"energy_eV": 300, "distance_Å": {"r²SCAN": 0.557, "LDA": 0.554, "PBE0": 0.557, "ωB97M-V": 0.557, "Hartree–Fock": 0.559, "MP2": 0.558, "CCSD(T)": 0.558, "ZBL": 0.534, "Kr–C": 0.57, "Molière": 0.599}, "formulas'_errors_in_%_of_r²SCAN's_distance": {"ZBL": -4.3, "Kr–C": 2.2, "Molière": 7.5}, "of_the_methods_but_Hartree–Fock": {"spread_in_%_of_r²SCAN's_distance": 0.7, "against_ZBL": "all stop the atoms farther apart"}}, {"energy_eV": 1000, "distance_Å": {"r²SCAN": 0.3416, "LDA": 0.3408, "PBE0": 0.3415, "ωB97M-V": 0.3416, "Hartree–Fock": 0.342, "MP2": 0.3416, "CCSD(T)": 0.3417, "ZBL": 0.3343, "Kr–C": 0.3523, "Molière": 0.3529}, "formulas'_errors_in_%_of_r²SCAN's_distance": {"ZBL": -2.1, "Kr–C": 3.1, "Molière": 3.3}, "of_the_methods_but_Hartree–Fock": {"spread_in_%_of_r²SCAN's_distance": 0.3, "against_ZBL": "all stop the atoms farther apart"}}, {"energy_eV": 3000, "distance_Å": {"r²SCAN": 0.2086, "LDA": 0.2083, "PBE0": 0.2086, "ωB97M-V": 0.2086, "Hartree–Fock": 0.2089, "MP2": 0.2087, "CCSD(T)": 0.2087, "ZBL": 0.2001, "Kr–C": 0.2072, "Molière": 0.203}, "formulas'_errors_in_%_of_r²SCAN's_distance": {"ZBL": -4.1, "Kr–C": -0.7, "Molière": -2.7}, "of_the_methods_but_Hartree–Fock": {"spread_in_%_of_r²SCAN's_distance": 0.2, "against_ZBL": "all stop the atoms farther apart"}}]}, "momentum_transfer_cross_section": {"about": "The classical scattering integral of 1 − cos θ over the impact area, at that energy in the centre-of-mass frame, by our own quadrature. A calculated curve counts only where it's positive, so the pair's attraction is left out. The nuclear stopping is the energy that the moving atom loses to one at rest, integrated over the impact area, and so is that area times half its loss in a head-on collision. It's for the elements' mean masses, and leaves out electronic stopping.", "values": [{"energy_eV": 100, "area_Å²": {"r²SCAN": 2.2, "LDA": 2.18, "PBE0": 2.2, "ωB97M-V": 2.2, "Hartree–Fock": 2.2, "MP2": 2.2, "CCSD(T)": 2.2, "ZBL": 2.32, "Kr–C": 2.67, "Molière": 3.17}, "formulas'_errors_in_%_of_r²SCAN's_area": {"ZBL": 5.6, "Kr–C": 21.4, "Molière": 44.0}, "nuclear_stopping": {"Ne on Si": {"energy_in_the_laboratory_eV": 172, "eV_Å²": {"r²SCAN": 184.0, "ZBL": 194.0}}, "Si on Ne": {"energy_in_the_laboratory_eV": 239, "eV_Å²": {"r²SCAN": 256.0, "ZBL": 270.0}}}}, {"energy_eV": 300, "area_Å²": {"r²SCAN": 1.27, "LDA": 1.26, "PBE0": 1.27, "ωB97M-V": 1.27, "Hartree–Fock": 1.28, "MP2": 1.27, "CCSD(T)": 1.27, "ZBL": 1.17, "Kr–C": 1.34, "Molière": 1.54}, "formulas'_errors_in_%_of_r²SCAN's_area": {"ZBL": -7.9, "Kr–C": 5.4, "Molière": 21.0}, "nuclear_stopping": {"Ne on Si": {"energy_in_the_laboratory_eV": 516, "eV_Å²": {"r²SCAN": 319.0, "ZBL": 294.0}}, "Si on Ne": {"energy_in_the_laboratory_eV": 718, "eV_Å²": {"r²SCAN": 444.0, "ZBL": 410.0}}}}, {"energy_eV": 1000, "area_Å²": {"r²SCAN": 0.519, "LDA": 0.515, "PBE0": 0.518, "ωB97M-V": 0.519, "Hartree–Fock": 0.521, "MP2": 0.519, "CCSD(T)": 0.519, "ZBL": 0.492, "Kr–C": 0.554, "Molière": 0.582}, "formulas'_errors_in_%_of_r²SCAN's_area": {"ZBL": -5.2, "Kr–C": 6.7, "Molière": 12.3}, "nuclear_stopping": {"Ne on Si": {"energy_in_the_laboratory_eV": 1719, "eV_Å²": {"r²SCAN": 434.0, "ZBL": 411.0}}, "Si on Ne": {"energy_in_the_laboratory_eV": 2392, "eV_Å²": {"r²SCAN": 604.0, "ZBL": 572.0}}}}, {"energy_eV": 3000, "area_Å²": {"r²SCAN": 0.207, "LDA": 0.206, "PBE0": 0.207, "ωB97M-V": 0.207, "Hartree–Fock": 0.207, "MP2": 0.207, "CCSD(T)": 0.207, "ZBL": 0.193, "Kr–C": 0.211, "Molière": 0.207}, "formulas'_errors_in_%_of_r²SCAN's_area": {"ZBL": -6.6, "Kr–C": 2.1, "Molière": 0.4}, "nuclear_stopping": {"Ne on Si": {"energy_in_the_laboratory_eV": 5156, "eV_Å²": {"r²SCAN": 518.0, "ZBL": 484.0}}, "Si on Ne": {"energy_in_the_laboratory_eV": 7175, "eV_Å²": {"r²SCAN": 722.0, "ZBL": 674.0}}}}]}, "electronic_states": {"about": "In r²SCAN. The screening is the energy as a share of the bare nuclei's repulsion. The spin is the excess of electrons with one spin over those with the other, or 2S. Where S² is well over S(S + 1), the determinant mixes several spin states, and its spin needn't be the true ground state's. Other methods' spins are given where their lowest configuration's differs. A dipole is positive if the second atom's end is. The next configuration's energy is over the lowest's, and is given only where one that was run lies within 1 eV. It has to differ in its numbers of σ, π, δ or φ electrons, or of doubly filled orbitals.", "values": [{"distance_Å": 0.1, "screening": 0.52, "electrons": "12 σ, 12 π", "spin": 0, "S²": 0.0, "highest_filled_level_eV": -1.21, "dipole_D": -0.81, "spin_in_other_methods": {"Hartree–Fock": 2}, "next_configuration_eV": 0.37, "starts_tried": 9}, {"distance_Å": 0.125, "screening": 0.456, "electrons": "12 σ, 12 π", "spin": 0, "S²": 0.0, "highest_filled_level_eV": -2.09, "dipole_D": -1.42, "spin_in_other_methods": {"Hartree–Fock": 2}, "starts_tried": 10}, {"distance_Å": 0.15, "screening": 0.405, "electrons": "12 σ, 12 π", "spin": 0, "S²": 0.0, "highest_filled_level_eV": -3.96, "dipole_D": -1.79, "starts_tried": 6}, {"distance_Å": 0.2, "screening": 0.323, "electrons": "12 σ, 12 π", "spin": 0, "S²": 0.0, "highest_filled_level_eV": -8.49, "dipole_D": -2.33, "starts_tried": 5}, {"distance_Å": 0.25, "screening": 0.256, "electrons": "12 σ, 12 π", "spin": 0, "S²": 0.0, "highest_filled_level_eV": -8.89, "dipole_D": -2.77, "starts_tried": 5}, {"distance_Å": 0.3, "screening": 0.204, "electrons": "12 σ, 12 π", "spin": 0, "S²": 0.0, "highest_filled_level_eV": -8.17, "dipole_D": -3.11, "starts_tried": 5}, {"distance_Å": 0.35, "screening": 0.164, "electrons": "12 σ, 12 π", "spin": 0, "S²": 0.0, "highest_filled_level_eV": -7.47, "dipole_D": -3.3, "starts_tried": 5}, {"distance_Å": 0.4, "screening": 0.134, "electrons": "12 σ, 12 π", "spin": 0, "S²": 0.0, "highest_filled_level_eV": -6.87, "dipole_D": -3.36, "starts_tried": 5}, {"distance_Å": 0.45, "screening": 0.112, "electrons": "12 σ, 12 π", "spin": 0, "S²": 0.0, "highest_filled_level_eV": -6.37, "dipole_D": -3.36, "starts_tried": 7}, {"distance_Å": 0.5, "screening": 0.0956, "electrons": "12 σ, 12 π", "spin": 0, "S²": 0.0, "highest_filled_level_eV": -5.97, "dipole_D": -3.38, "starts_tried": 8}, {"distance_Å": 0.6, "screening": 0.0741, "electrons": "13 σ, 11 π", "spin": 2, "S²": 2.01, "highest_filled_level_eV": -5.02, "dipole_D": -1.38, "starts_tried": 15}, {"distance_Å": 0.7, "screening": 0.0517, "electrons": "14 σ, 10 π", "spin": 2, "S²": 2.01, "highest_filled_level_eV": -4.42, "dipole_D": -3.09, "starts_tried": 12}, {"distance_Å": 0.8, "screening": 0.0342, "electrons": "14 σ, 10 π", "spin": 2, "S²": 2.01, "highest_filled_level_eV": -4.03, "dipole_D": -3.69, "starts_tried": 11}, {"distance_Å": 0.9, "screening": 0.0225, "electrons": "14 σ, 10 π", "spin": 2, "S²": 2.01, "highest_filled_level_eV": -3.92, "dipole_D": -3.95, "starts_tried": 10}, {"distance_Å": 1.0, "screening": 0.0149, "electrons": "14 σ, 10 π", "spin": 2, "S²": 2.02, "highest_filled_level_eV": -3.91, "dipole_D": -4.06, "starts_tried": 10}, {"distance_Å": 1.1, "screening": 0.0101, "electrons": "14 σ, 10 π", "spin": 2, "S²": 2.02, "highest_filled_level_eV": -3.94, "dipole_D": -4.05, "starts_tried": 10}, {"distance_Å": 1.2, "screening": 0.00689, "electrons": "14 σ, 10 π", "spin": 2, "S²": 2.02, "highest_filled_level_eV": -4.01, "dipole_D": -3.93, "starts_tried": 10}, {"distance_Å": 1.3, "screening": 0.00482, "electrons": "14 σ, 10 π", "spin": 2, "S²": 2.02, "highest_filled_level_eV": -4.09, "dipole_D": -3.73, "starts_tried": 10}, {"distance_Å": 1.4, "screening": 0.00344, "electrons": "14 σ, 10 π", "spin": 2, "S²": 2.02, "highest_filled_level_eV": -4.18, "dipole_D": -3.46, "starts_tried": 10}, {"distance_Å": 1.5, "screening": 0.00249, "electrons": "14 σ, 10 π", "spin": 2, "S²": 2.02, "highest_filled_level_eV": -4.26, "dipole_D": -3.15, "starts_tried": 10}, {"distance_Å": 1.6, "screening": 0.00183, "electrons": "14 σ, 10 π", "spin": 2, "S²": 2.02, "highest_filled_level_eV": -4.33, "dipole_D": -2.82, "starts_tried": 10}, {"distance_Å": 1.8, "screening": 0.00101, "electrons": "14 σ, 10 π", "spin": 2, "S²": 2.02, "highest_filled_level_eV": -4.46, "dipole_D": -2.15, "starts_tried": 10}, {"distance_Å": 2.0, "screening": 0.000545, "electrons": "14 σ, 10 π", "spin": 2, "S²": 2.02, "highest_filled_level_eV": -4.58, "dipole_D": -1.55, "starts_tried": 10}, {"distance_Å": 2.2, "screening": 0.000276, "electrons": "14 σ, 10 π", "spin": 2, "S²": 2.01, "highest_filled_level_eV": -4.67, "dipole_D": -1.06, "next_configuration_eV": 0.83, "starts_tried": 10}, {"distance_Å": 2.4, "screening": 0.00012, "electrons": "14 σ, 10 π", "spin": 2, "S²": 2.01, "highest_filled_level_eV": -4.75, "dipole_D": -0.69, "next_configuration_eV": 0.53, "starts_tried": 10}, {"distance_Å": 2.6, "screening": 3.6e-05, "electrons": "14 σ, 10 π", "spin": 2, "S²": 2.01, "highest_filled_level_eV": -4.8, "dipole_D": -0.45, "next_configuration_eV": 0.33, "starts_tried": 10}, {"distance_Å": 2.8, "screening": -4.4e-06, "electrons": "14 σ, 10 π", "spin": 2, "S²": 2.01, "highest_filled_level_eV": -4.84, "dipole_D": -0.29, "next_configuration_eV": 0.2, "starts_tried": 11}]}, "convergence_with_the_basis": [{"distance_Å": 0.2, "r²SCAN_eV": {"double_zeta": 3276.3, "triple_zeta": 3254.3, "quadruple_zeta": 3253.5}, "triple_over_quadruple_in_%": 0.0}, {"distance_Å": 0.6, "r²SCAN_eV": {"double_zeta": 251.2, "triple_zeta": 248.9, "quadruple_zeta": 248.8}, "triple_over_quadruple_in_%": 0.1}, {"distance_Å": 1.0, "r²SCAN_eV": {"double_zeta": 30.43, "triple_zeta": 30.11, "quadruple_zeta": 30.09}, "triple_over_quadruple_in_%": 0.1}, {"distance_Å": 1.5, "r²SCAN_eV": {"double_zeta": 3.475, "triple_zeta": 3.351, "quadruple_zeta": 3.339}, "triple_over_quadruple_in_%": 0.4}], "against_VASP": {"about": "How close VASP's PAW files can come. These are other runs than those above: r²SCAN without spin and with Fermi smearing of 0.3 eV, for the pair and its atoms, so that both codes treat spin and occupations alike. The values are free energies. VASP had its PBE-made files, a cubic box of 11 Å and the stated cutoff. Its error is against PySCF with all electrons, and includes those of its frozen cores, its overlapping spheres, its cutoff and its box, and that of PySCF's basis. The box's reached 3.5% in tests with Cs, at 3 eV. VASP's error is given as a percentage only where the all-electron repulsion is over 3 eV. A null is a run that didn't converge or finish, as VASP's may not where its spheres overlap far.", "values": [{"distance_Å": 0.6, "all_electrons_eV": 248.9, "VASP_eV": {"Ne and Si at 400 eV": 140.7, "Ne_GW and Si_sv_GW at 900 eV": 359.1}, "error_in_%": {"Ne and Si at 400 eV": -43.5, "Ne_GW and Si_sv_GW at 900 eV": 44.3}}, {"distance_Å": 0.7, "all_electrons_eV": 149.1, "VASP_eV": {"Ne and Si at 400 eV": 84.46, "Ne_GW and Si_sv_GW at 900 eV": 195.3}, "error_in_%": {"Ne and Si at 400 eV": -43.3, "Ne_GW and Si_sv_GW at 900 eV": 31.0}}, {"distance_Å": 0.8, "all_electrons_eV": 86.26, "VASP_eV": {"Ne and Si at 400 eV": 53.21, "Ne_GW and Si_sv_GW at 900 eV": 107.2}, "error_in_%": {"Ne and Si at 400 eV": -38.3, "Ne_GW and Si_sv_GW at 900 eV": 24.3}}, {"distance_Å": 0.9, "all_electrons_eV": 50.56, "VASP_eV": {"Ne and Si at 400 eV": 35.29, "Ne_GW and Si_sv_GW at 900 eV": 59.91}, "error_in_%": {"Ne and Si at 400 eV": -30.2, "Ne_GW and Si_sv_GW at 900 eV": 18.5}}, {"distance_Å": 1.0, "all_electrons_eV": 30.28, "VASP_eV": {"Ne and Si at 400 eV": 24.24, "Ne_GW and Si_sv_GW at 900 eV": 34.19}, "error_in_%": {"Ne and Si at 400 eV": -20.0, "Ne_GW and Si_sv_GW at 900 eV": 12.9}}, {"distance_Å": 1.1, "all_electrons_eV": 18.61, "VASP_eV": {"Ne and Si at 400 eV": 16.81, "Ne_GW and Si_sv_GW at 900 eV": 20.09}, "error_in_%": {"Ne and Si at 400 eV": -9.7, "Ne_GW and Si_sv_GW at 900 eV": 8.0}}, {"distance_Å": 1.2, "all_electrons_eV": 11.77, "VASP_eV": {"Ne and Si at 400 eV": 11.55, "Ne_GW and Si_sv_GW at 900 eV": 12.29}, "error_in_%": {"Ne and Si at 400 eV": -1.9, "Ne_GW and Si_sv_GW at 900 eV": 4.4}}, {"distance_Å": 1.3, "all_electrons_eV": 7.687, "VASP_eV": {"Ne and Si at 400 eV": 7.859, "Ne_GW and Si_sv_GW at 900 eV": 7.869}, "error_in_%": {"Ne and Si at 400 eV": 2.2, "Ne_GW and Si_sv_GW at 900 eV": 2.4}}, {"distance_Å": 1.4, "all_electrons_eV": 5.18, "VASP_eV": {"Ne and Si at 400 eV": 5.355, "Ne_GW and Si_sv_GW at 900 eV": 5.254}, "error_in_%": {"Ne and Si at 400 eV": 3.4, "Ne_GW and Si_sv_GW at 900 eV": 1.4}}, {"distance_Å": 1.5, "all_electrons_eV": 3.597, "VASP_eV": {"Ne and Si at 400 eV": 3.718, "Ne_GW and Si_sv_GW at 900 eV": 3.629}, "error_in_%": {"Ne and Si at 400 eV": 3.4, "Ne_GW and Si_sv_GW at 900 eV": 0.9}}, {"distance_Å": 1.6, "all_electrons_eV": 2.566, "VASP_eV": {"Ne and Si at 400 eV": 2.64, "Ne_GW and Si_sv_GW at 900 eV": 2.582}}, {"distance_Å": 1.8, "all_electrons_eV": 1.395, "VASP_eV": {"Ne and Si at 400 eV": 1.423, "Ne_GW and Si_sv_GW at 900 eV": 1.403}}]}, "run_times": ["a free atom's levels in PySCF, in r²SCAN and then Hartree–Fock, to choose its frozen core, 2 runs (1 atoms): 2 s each on 16 vCPUs (AMD EPYC).", "all-electron runs of a free atom in PySCF: a search of its configurations in r²SCAN, and then LDA, PBE0, ωB97M-V, Hartree–Fock, MP2 and CCSD(T), 2 runs (1 atoms): 5 to 12 s each on 16 vCPUs (AMD EPYC).", "all-electron runs of the pair at each distance in PySCF: a search of its configurations in r²SCAN, and then LDA, PBE0, ωB97M-V, Hartree–Fock, MP2 and CCSD(T) (2 atoms): 705 s on 16 vCPUs (AMD EPYC).", "a search of the pair's configurations, in all-electron Hartree–Fock in PySCF (2 atoms): 94 s on 16 vCPUs (AMD EPYC).", "all-electron r²SCAN single points without spin in PySCF, of the pair and its atoms (2 atoms): 20 s on 16 vCPUs (AMD EPYC)."]}